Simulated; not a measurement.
{"formula": "ScHf4N5", "space_group": "R-3m", "property": "orbital make-up of the electronic states", "method": {"name": "r²SCAN, with Löwdin's projections of the states", "program": "our DFT code", "known_error": "In our tests on 61 crystals, our DFT code and VASP agreed within 0.05 eV on a centre and 1 point on a share nine times in ten, but another choice of orbitals often changes a share by 10 to 60% of itself, and typically moves a centre by 0.1 eV, or by 0.3 for an early metal's d and 0.7 for a metal's p."}, "notes": ["Our DFT code projects the states on free atoms' orbitals, made orthogonal by Löwdin's method, and our own script averages over energy, so counts and shares are approximate.", "A shell's centre is the mean energy of the middle 80% of its filled states, over all its element's atoms, and its marks are the means around their 10% and 90% points. Its count includes its share of the bonds, so a formally empty shell has one too.", "What a shell has below the lowest energy that is counted, as in the 2s bands of N, O and F, is left out, so its count can be short.", "Energies are from the Fermi level, and states are counted down to −12 eV. A shell may have gaps between its marks, so its centre is a mean and needn't be a level. Weight in a distant band can pull a mark far out, and the centre too.", "Densities of states are of both spins, and are converged to about 5%, except beside narrow peaks and in dips. Those at the Fermi level are averaged over about 0.1 eV, so beside a steep edge they take in its tail.", "The rest of the states lies in shells that aren't named, such as most elements' outer s, or in no orbital, as between the atoms. Most metals' empty p shells aren't projected on, so their neighbours' counts and shares take in part of that weight.", "The d shell of Sc is wide enough to take in part of the neighbours' states, so its weight in the filled states and at the Fermi level can be too high.", "These states are calculated without spin–orbit coupling, which would split Hf 5d.", "The remaining notes are on the crystal's structure and ground state.", "Another structure of this formula, one from Alexandria in space group I4/m, lies 11 meV per atom below the crystal."], "values": {"filled_shells": {"Sc 3d": {"electrons_per_atom": 1.5, "centre_eV": -4.19, "lower_mark_eV": -6.4, "upper_mark_eV": -0.6}, "Hf 5d": {"electrons_per_atom": 2.4, "centre_eV": -4.8, "lower_mark_eV": -7.5, "upper_mark_eV": -0.6}, "N 2p": {"electrons_per_atom": 4.2, "centre_eV": -5.61, "lower_mark_eV": -7.4, "upper_mark_eV": -3.9}}, "states_at_the_fermi_level_per_eV_per_atom": 0.28, "mean_states_per_eV_per_atom_in_ranges_from_the_fermi_level": {"−1.5 to 0 eV": 0.19, "−0.3 to 0 eV": 0.24, "0 to 0.3 eV": 0.3, "0 to 1.5 eV": 0.33}, "shares_at_the_fermi_level_percent": {"Hf 5d": 67, "N 2p": 17, "Sc 3d": 13, "the rest": 4}, "states_at_the_fermi_level_per_eV_per_atom_of_its_element": {"Sc 3d": 0.36, "Hf 5d": 0.47, "N 2p": 0.094}}, "structure": {"cell": {"a": 3.196, "c": 39.115}, "sites": [["Sc", "3a", 0, 0, 0], ["Hf", "6c", 0, 0, 0.2002], ["Hf", "6c", 0, 0, 0.3997], ["N", "3b", 0, 0, 0.5], ["N", "6c", 0, 0, 0.0998], ["N", "6c", 0, 0, 0.2995]], "relaxed_in": "r²SCAN", "starting_structure": "a calculated one, made by putting other elements into a structure from the Materials Project or the Crystallography Open Database and relaxing it with the learned potential PET-OMat"}, "ground_state": {"method": "r²SCAN", "program": "our DFT code", "energy_above_hull_meV_per_atom": 22, "magnetic_order": "none"}, "notes_on_the_results": {"notes": ["Within 1.5 eV of the Fermi level the density of states, per eV and atom and averaged over about 0.1 eV, is highest (0.40) at the upper end of that range. Within 1.5 eV of the Fermi level it is lowest (0.13) at the lower end of that range."]}, "run_times": {"this_property": ["Our DFT code, r²SCAN single point with density of states (10 atoms, 13×13×13 k-mesh, 24×24×24 k-mesh for the density of states): 67 s on 16 vCPUs (AMD EPYC)."]}}